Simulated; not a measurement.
{"material": "Pm-3m HoHg(100) on Pm-3m Ni₃Si(100)", "family": "joints between two conductors", "design": {"substrate": "Ni3Si", "film": "HoHg", "fit": 1}, "method": "One abrupt interface between two stoichiometric slabs in vacuum, at 0 K, with the film strained to the substrate. Indices are on the axes of each space group's standard setting. Each crystal was relaxed beforehand in r²SCAN+rVV10 in VASP. The learned potential PET-MAD ranked its faces and endings, and with D3 chose the arrangement, and but for magnetic metals and some other magnets set the film's thinning and inner displacements and each slab's far face, which DFT holds as they are. r²SCAN+rVV10 in our DFT code (PAW, 480 eV, dipole correction) relaxed up to 6 Å on each side of the interface, and the same atoms of each slab alone, for up to three pairs of endings. The values are those of the pair with the highest work of separation less the cost of its two cuts, which is the potential's less what the bare slabs gain in DFT.", "check_against_measurements": {"summary": "The works were compared with published values for 30 pairs. The 6 pairs of solid elements, whose values rest on estimated surface energies, were 0.27 J/m² off (root mean square), but the 24 of a metal on a carbide, nitride or boride, mostly measured as liquid drops and then raised by 28% (the median by which the solid metals' calculated surface energies exceed their liquids' measured surface tensions), were 1.3 J/m² too high on average, and their differences hardly beat predicting none (1.15 against 1.26 J/m²). The work functions of 41 faces, nearly all of elements, were 0.31 eV off, and 0.11 eV too low on average. Works between other compounds, and the distance, are unchecked. About a fifth of the library was added after this comparison: most of its magnets, ordered alloys and semimetals, every crystal of over 24 atoms, and those with Pr, Nd or a noble gas.", "properties": {"work of separation": {"bar": "missed, with an error in a change of 1.18 J/m², against a bar of 0.45 and 1.44 for predicting no change", "least_change_taken_as_resolved": "1.45 J/m²"}, "contact potential": {"bar": "missed, with an error in a change of 0.41 eV, against a bar of 0.30 and 0.82 for predicting no change", "least_change_taken_as_resolved": "0.45 eV"}}}, "known_limit": "Where our DFT code holds a lanthanide's 4f shell in the core, it uses pslibrary's PAW files with an added f projector. That projector was set by agreement with VASP, so a repeat in VASP isn't wholly independent.", "warnings": ["The 4f electrons of Ho are held in the core, as for a trivalent atom, by pslibrary's PAW files with an added f projector that was set by agreement with VASP.", "Nothing tests how far the two crystals would react in time, or whether this interface could be grown. Other faces, endings or oxygen contents can give very different values."], "substrate": {"formula": "Ni3Si", "space_group": "Pm-3m", "lattice_lengths_A": [3.458, 3.458, 3.458], "face": "(100)", "cells_in_the_ending": 1, "outer_planes_before_relaxing": "Ni₂, NiSi at 1.7 Å", "on_the_relaxed_bare_face": "each element's outermost atom lies at a depth of 0.0 Å for Ni and 1.6 Å for Si", "bare_work_function_eV": 5.04}, "film": {"formula": "HoHg", "space_group": "Pm-3m", "lattice_lengths_A": [3.66, 3.66, 3.66], "face": "(100)", "cells_in_the_ending": 1, "outer_planes_before_relaxing": "Ho, Hg at 1.8 Å", "on_the_relaxed_bare_face": "each element's outermost atom lies at a depth of 0.0 Å for Ho and 1.5 Å for Hg", "note": "The lattice lengths are the unstrained crystal's, and the bare levels the strained film's.", "bare_work_function_eV": 3.4}, "fit": "8 cells of HoHg(100) on 9 of Ni₃Si(100), with [01-1] along [010], in 107.6 Å² and 208 atoms; the film is strained by +0.2% and +0.2% in the plane and −0.2% along its normal", "values": {"work_of_separation_J_per_m2": 4.22, "shortest_distance_across_A": 2.4, "contact_potential_eV": -1.64}, "standard_errors": {}, "definitions": {"work_of_separation_J_per_m2": "The energy to part the interface into two relaxed slabs, with the film still strained.", "shortest_distance_across_A": "The shortest distance between an atom of the substrate and one of the film.", "contact_potential_eV": "The film's work function less the substrate's, on the bare faces that join."}, "search": ["the learned potential PET-MAD, with D3's dispersion, relaxed 32 placings of 4 pairs of endings, and has a work of separation of 4.13 J/m² for this one", "Ni₃Si ends, before relaxing and in one cell of its face, in Ni₂, NiSi at 1.7 Å", "HoHg ends, before relaxing and in one cell of its face, in Ho, Hg at 1.8 Å", "the potential has no spin, and was given Y in place of Ho"], "other_endings": ["in the same DFT with Ni₃Si ending in NiSi, Ni₂ at 1.7 Å, which ranks 0.93 J/m² behind: contact potential −1.09 eV and work of separation 3.26 J/m², with a bare work function of 4.49 eV for Ni₃Si and Ho–Ni nearest across (its joined cell's furthest atom, of Si, moved 0.34 Å)", "in the same DFT with HoHg ending in Hg, Ho at 1.8 Å, which ranks 0.98 J/m² behind: contact potential −0.67 eV and work of separation 3.27 J/m², with a bare work function of 4.37 eV for HoHg and Hg–Ni nearest across (its joined cell's furthest atom, of Ho, moved 1.36 Å; less sure, for a rearranged joined cell)"], "bonding": "shortest distance across 2.40 Å (Ho–Ni, the film's atom first); contacts within 1.17 times their covalent radii and 0.7 Å of both atoms' shortest: Ho–Ni 24.2 per nm² at 2.40–3.21 Å", "structure": {"cell_A": [[10.374, 0.0, 0.0], [0.0, 10.374, 0.0], [0.0, 0.0, 40.32]], "symbols": "Ni Si Ni Ni Ni Si Ni Ni Ni Si Ni Ni Ni Si Ni Ni Ni Si Ni Ni Ni Si Ni Ni Ni Si Ni Ni Ni Si Ni Ni Ni Si Ni Ni Ni Si Ni Ni Ni Si Ni Ni Ni Si Ni Ni Ni Si Ni Ni Ni Si Ni Ni Ni Si Ni Ni Ni Si Ni Ni Ni Si Ni Ni Ni Si Ni Ni Ni Si Ni Ni Ni Si Ni Ni Ni Si Ni Ni Ni Si Ni Ni Ni Si Ni Ni Ni Si Ni Ni Ni Si Ni Ni Ni Si Ni Ni Ni Si Ni Ni Ni Si Ni Ni Ni Si Ni Ni Ni Si Ni Ni Ni Si Ni Ni Ni Si Ni Ni Ni Si Ni Ni Ni Si Ni Ni Ni Si Ni Ni Ni Si Ni Ni Hg Ho Hg Ho Hg Ho Hg Ho Hg Ho Hg Ho Hg Ho Hg Ho Hg Ho Hg Ho Hg Ho Hg Ho Hg Ho Hg Ho Hg Ho Hg Ho Hg Ho Hg Ho Hg Ho Hg Ho Hg Ho Hg Ho Hg Ho Hg Ho Hg Ho Hg Ho Hg Ho Hg Ho Hg Ho Hg Ho Hg Ho Hg Ho", "substrate_atoms": 144, "positions_from_the_learned_potential_A": [[1.73, 1.73, 6.63], [0.0, 0.0, 6.76], [10.37, 1.73, 8.38], [1.73, 0.0, 8.38], [1.73, 1.73, 10.11], [0.0, 0.0, 10.12], [0.0, 1.73, 11.83], [1.73, 0.0, 11.83], [1.73, 1.73, 13.56], [0.0, 0.0, 13.56], [10.34, 1.73, 15.25], [1.72, 10.35, 15.29], [1.57, 1.73, 16.92], [10.34, 0.03, 17.07], [0.09, 1.73, 18.91], [1.77, 0.03, 18.57], [1.73, 5.19, 6.63], [0.0, 3.46, 6.76], [10.37, 5.19, 8.38], [1.73, 3.46, 8.38], [1.73, 5.19, 10.11], [0.0, 3.46, 10.12], [0.0, 5.19, 11.83], [1.73, 3.46, 11.83], [1.73, 5.19, 13.56], [0.0, 3.46, 13.56], [0.02, 5.17, 15.29], [1.72, 3.48, 15.29], [1.83, 5.29, 17.03], [10.34, 3.43, 17.07], [10.35, 5.24, 18.56], [1.78, 3.43, 18.56], [1.73, 8.65, 6.63], [0.0, 6.92, 6.76], [10.37, 8.65, 8.38], [1.73, 6.92, 8.38], [1.73, 8.65, 10.11], [0.0, 6.92, 10.12], [0.0, 8.64, 11.83], [1.73, 6.92, 11.83], [1.73, 8.64, 13.56], [0.0, 6.92, 13.56], [0.02, 8.65, 15.29], [1.75, 6.92, 15.24], [1.83, 8.54, 17.03], [0.1, 6.91, 16.9], [10.34, 8.59, 18.56], [1.62, 6.91, 18.93], [5.19, 1.73, 6.63], [3.46, 0.0, 6.76], [3.46, 1.73, 8.38], [5.19, 0.0, 8.38], [5.19, 1.73, 10.11], [3.46, 0.0, 10.12], [3.46, 1.73, 11.83], [5.19, 0.0, 11.83], [5.19, 1.73, 13.56], [3.46, 0.0, 13.56], [3.46, 1.73, 15.32], [5.2, 10.35, 15.29], [5.33, 1.73, 16.91], [3.46, 10.27, 16.92], [3.45, 1.73, 18.24], [5.15, 0.04, 18.57], [5.19, 5.19, 6.63], [3.46, 3.46, 6.76], [3.46, 5.19, 8.38], [5.19, 3.46, 8.38], [5.19, 5.19, 10.11], [3.46, 3.46, 10.12], [3.46, 5.19, 11.83], [5.19, 3.46, 11.83], [5.19, 5.19, 13.56], [3.46, 3.46, 13.56], [3.46, 5.2, 15.24], [5.2, 3.48, 15.29], [5.09, 5.28, 17.03], [3.46, 3.55, 16.9], [3.46, 5.08, 18.93], [5.14, 3.42, 18.56], [5.19, 8.65, 6.63], [3.46, 6.92, 6.76], [3.46, 8.65, 8.38], [5.19, 6.92, 8.38], [5.19, 8.65, 10.11], [3.46, 6.92, 10.12], [3.46, 8.64, 11.83], [5.19, 6.92, 11.83], [5.19, 8.64, 13.56], [3.46, 6.92, 13.56], [3.46, 8.63, 15.24], [5.17, 6.92, 15.25], [5.09, 8.55, 17.04], [3.46, 6.91, 17.43], [3.46, 8.75, 18.95], [5.3, 6.92, 18.95], [8.65, 1.73, 6.63], [6.92, 0.0, 6.76], [6.91, 1.73, 8.38], [8.64, 0.0, 8.38], [8.64, 1.73, 10.11], [6.92, 0.0, 10.12], [6.92, 1.73, 11.83], [8.64, 0.0, 11.83], [8.64, 1.73, 13.56], [6.92, 0.0, 13.56], [6.95, 1.73, 15.26], [8.64, 0.04, 15.25], [8.66, 1.74, 17.15], [6.96, 0.04, 17.07], [6.84, 1.73, 18.87], [8.65, 10.3, 18.87], [8.65, 5.19, 6.63], [6.92, 3.46, 6.76], [6.91, 5.19, 8.38], [8.64, 3.46, 8.38], [8.64, 5.19, 10.11], [6.92, 3.46, 10.12], [6.92, 5.19, 11.83], [8.64, 3.46, 11.83], [8.64, 5.19, 13.56], [6.92, 3.46, 13.56], [6.9, 5.17, 15.29], [8.64, 3.42, 15.25], [8.64, 5.03, 16.92], [6.95, 3.42, 17.07], [6.94, 5.22, 18.57], [8.65, 3.54, 18.91], [8.65, 8.65, 6.63], [6.92, 6.92, 6.76], [6.91, 8.65, 8.38], [8.64, 6.92, 8.38], [8.64, 8.65, 10.11], [6.92, 6.92, 10.12], [6.92, 8.64, 11.83], [8.64, 6.92, 11.83], [8.64, 8.64, 13.56], [6.92, 6.92, 13.56], [6.9, 8.65, 15.29], [8.64, 6.91, 15.32], [8.64, 8.79, 16.91], [6.82, 6.91, 16.92], [6.95, 8.61, 18.56], [8.64, 6.92, 18.25], [0.82, 1.68, 33.69], [0.83, 4.28, 32.02], [0.83, 1.7, 30.14], [0.83, 4.28, 28.26], [0.83, 1.69, 26.44], [0.83, 4.28, 24.56], [0.88, 1.69, 22.73], [0.8, 4.25, 20.78], [6.01, 1.68, 33.69], [6.01, 4.28, 32.02], [6.02, 1.7, 30.14], [6.01, 4.28, 28.26], [6.01, 1.69, 26.44], [6.01, 4.28, 24.56], [5.96, 1.69, 22.72], [6.03, 4.27, 20.79], [8.6, 9.46, 33.69], [8.61, 1.69, 32.02], [8.61, 9.48, 30.14], [8.61, 1.69, 28.26], [8.61, 9.47, 26.44], [8.61, 1.68, 24.56], [8.61, 9.41, 22.72], [8.61, 1.68, 20.89], [0.82, 6.87, 33.69], [0.83, 9.47, 32.02], [0.83, 6.88, 30.14], [0.83, 9.47, 28.26], [0.83, 6.88, 26.44], [0.83, 9.46, 24.56], [0.77, 6.87, 22.7], [0.83, 9.48, 20.78], [3.42, 9.46, 33.69], [3.42, 1.69, 32.02], [3.42, 9.48, 30.14], [3.42, 1.69, 28.26], [3.42, 9.47, 26.44], [3.42, 1.68, 24.57], [3.42, 9.53, 22.7], [3.42, 1.69, 20.67], [6.01, 6.87, 33.69], [6.01, 9.47, 32.02], [6.02, 6.88, 30.14], [6.01, 9.47, 28.26], [6.01, 6.88, 26.44], [6.01, 9.46, 24.56], [6.08, 6.88, 22.71], [6.01, 9.46, 20.78], [8.6, 4.28, 33.69], [8.61, 6.87, 32.02], [8.61, 4.29, 30.14], [8.61, 6.88, 28.26], [8.61, 4.28, 26.44], [8.61, 6.87, 24.57], [8.61, 4.34, 22.73], [8.62, 6.86, 20.67], [3.42, 4.28, 33.69], [3.42, 6.87, 32.02], [3.42, 4.29, 30.14], [3.42, 6.88, 28.26], [3.42, 4.28, 26.44], [3.42, 6.87, 24.55], [3.42, 4.23, 22.71], [3.43, 6.87, 20.87]], "relaxed_positions_A": [[1.73, 1.73, 6.63], [0.0, 0.0, 6.76], [10.37, 1.73, 8.38], [1.73, 0.0, 8.38], [1.73, 1.73, 10.11], [0.0, 0.0, 10.12], [0.0, 1.73, 11.83], [1.73, 0.0, 11.83], [1.73, 1.73, 13.56], [0.0, 0.0, 13.56], [10.33, 1.73, 15.27], [1.71, 10.36, 15.3], [1.56, 1.73, 16.96], [10.35, 0.02, 17.1], [0.1, 1.73, 18.97], [1.79, 0.01, 18.6], [1.73, 5.19, 6.63], [0.0, 3.46, 6.76], [10.37, 5.19, 8.38], [1.73, 3.46, 8.38], [1.73, 5.19, 10.11], [0.0, 3.46, 10.12], [0.0, 5.19, 11.83], [1.73, 3.46, 11.83], [1.73, 5.19, 13.56], [0.0, 3.46, 13.56], [0.01, 5.17, 15.3], [1.71, 3.47, 15.3], [1.81, 5.27, 17.02], [10.35, 3.44, 17.1], [10.36, 5.25, 18.6], [1.8, 3.44, 18.6], [1.73, 8.65, 6.63], [0.0, 6.92, 6.76], [10.37, 8.65, 8.38], [1.73, 6.92, 8.38], [1.73, 8.65, 10.11], [0.0, 6.92, 10.12], [0.0, 8.64, 11.83], [1.73, 6.92, 11.83], [1.73, 8.64, 13.56], [0.0, 6.92, 13.56], [0.01, 8.66, 15.3], [1.75, 6.92, 15.25], [1.82, 8.56, 17.03], [0.09, 6.91, 16.9], [10.36, 8.58, 18.59], [1.63, 6.91, 18.91], [5.19, 1.73, 6.63], [3.46, 0.0, 6.76], [3.46, 1.73, 8.38], [5.19, 0.0, 8.38], [5.19, 1.73, 10.11], [3.46, 0.0, 10.12], [3.46, 1.73, 11.83], [5.19, 0.0, 11.83], [5.19, 1.73, 13.56], [3.46, 0.0, 13.56], [3.46, 1.73, 15.33], [5.2, 10.36, 15.3], [5.35, 1.73, 16.95], [3.46, 10.28, 16.91], [3.46, 1.73, 18.29], [5.12, 0.02, 18.6], [5.19, 5.19, 6.63], [3.46, 3.46, 6.76], [3.46, 5.19, 8.38], [5.19, 3.46, 8.38], [5.19, 5.19, 10.11], [3.46, 3.46, 10.12], [3.46, 5.19, 11.83], [5.19, 3.46, 11.83], [5.19, 5.19, 13.56], [3.46, 3.46, 13.56], [3.46, 5.2, 15.25], [5.2, 3.47, 15.3], [5.1, 5.28, 17.03], [3.46, 3.55, 16.9], [3.46, 5.09, 18.91], [5.12, 3.44, 18.59], [5.19, 8.65, 6.63], [3.46, 6.92, 6.76], [3.46, 8.65, 8.38], [5.19, 6.92, 8.38], [5.19, 8.65, 10.11], [3.46, 6.92, 10.12], [3.46, 8.64, 11.83], [5.19, 6.92, 11.83], [5.19, 8.64, 13.56], [3.46, 6.92, 13.56], [3.46, 8.63, 15.25], [5.17, 6.92, 15.25], [5.1, 8.55, 17.03], [3.46, 6.91, 17.36], [3.46, 8.74, 18.93], [5.28, 6.91, 18.93], [8.65, 1.73, 6.63], [6.92, 0.0, 6.76], [6.91, 1.73, 8.38], [8.64, 0.0, 8.38], [8.64, 1.73, 10.11], [6.92, 0.0, 10.12], [6.92, 1.73, 11.83], [8.64, 0.0, 11.83], [8.64, 1.73, 13.56], [6.92, 0.0, 13.56], [6.96, 1.73, 15.27], [8.64, 0.04, 15.27], [8.65, 1.73, 17.21], [6.94, 0.02, 17.1], [6.81, 1.73, 18.95], [8.64, 10.27, 18.95], [8.65, 5.19, 6.63], [6.92, 3.46, 6.76], [6.91, 5.19, 8.38], [8.64, 3.46, 8.38], [8.64, 5.19, 10.11], [6.92, 3.46, 10.12], [6.92, 5.19, 11.83], [8.64, 3.46, 11.83], [8.64, 5.19, 13.56], [6.92, 3.46, 13.56], [6.91, 5.17, 15.3], [8.64, 3.41, 15.27], [8.64, 5.02, 16.96], [6.94, 3.43, 17.1], [6.93, 5.25, 18.6], [8.64, 3.56, 18.97], [8.65, 8.65, 6.63], [6.92, 6.92, 6.76], [6.91, 8.65, 8.38], [8.64, 6.92, 8.38], [8.64, 8.65, 10.11], [6.92, 6.92, 10.12], [6.92, 8.64, 11.83], [8.64, 6.92, 11.83], [8.64, 8.64, 13.56], [6.92, 6.92, 13.56], [6.9, 8.66, 15.3], [8.64, 6.91, 15.33], [8.64, 8.8, 16.95], [6.82, 6.91, 16.9], [6.93, 8.58, 18.6], [8.65, 6.91, 18.29], [0.84, 1.69, 33.5], [0.84, 4.28, 31.82], [0.84, 1.7, 29.94], [0.84, 4.29, 28.07], [0.84, 1.7, 26.24], [0.85, 4.31, 24.43], [0.89, 1.7, 22.71], [0.74, 4.19, 20.77], [6.02, 1.69, 33.5], [6.03, 4.28, 31.82], [6.03, 1.7, 29.94], [6.02, 4.29, 28.07], [6.02, 1.7, 26.24], [6.01, 4.3, 24.43], [5.97, 1.7, 22.71], [6.12, 4.21, 20.78], [8.62, 9.47, 33.5], [8.62, 1.69, 31.82], [8.62, 9.48, 29.94], [8.62, 1.7, 28.07], [8.62, 9.48, 26.24], [8.62, 1.7, 24.45], [8.62, 9.43, 22.71], [8.62, 1.7, 20.93], [0.84, 6.88, 33.5], [0.84, 9.47, 31.82], [0.84, 6.89, 29.94], [0.84, 9.48, 28.07], [0.84, 6.88, 26.24], [0.85, 9.46, 24.43], [0.78, 6.88, 22.62], [0.75, 9.57, 20.78], [3.43, 9.47, 33.5], [3.43, 1.69, 31.82], [3.43, 9.48, 29.94], [3.43, 1.7, 28.07], [3.43, 9.48, 26.24], [3.43, 1.7, 24.45], [3.43, 9.53, 22.62], [3.43, 1.69, 20.69], [6.02, 6.88, 33.5], [6.03, 9.47, 31.82], [6.03, 6.89, 29.94], [6.02, 9.48, 28.07], [6.02, 6.88, 26.24], [6.01, 9.46, 24.43], [6.08, 6.88, 22.62], [6.11, 9.56, 20.78], [8.62, 4.28, 33.5], [8.62, 6.88, 31.82], [8.62, 4.3, 29.94], [8.62, 6.88, 28.07], [8.62, 4.29, 26.24], [8.62, 6.88, 24.45], [8.62, 4.34, 22.71], [8.61, 6.88, 20.69], [3.43, 4.28, 33.5], [3.43, 6.88, 31.82], [3.43, 4.3, 29.94], [3.43, 6.88, 28.07], [3.43, 4.29, 26.24], [3.43, 6.88, 24.42], [3.43, 4.24, 22.61], [3.44, 6.89, 20.83]], "largest_force_eV_per_A": 0.027}, "run_times": ["structure search with the learned potential PET-MAD and D3 (208 atoms): 333 s on 16 vCPUs (AMD EPYC).", "r²SCAN+rVV10 relaxation of a slab in our DFT code, 5 runs (144 to 208 atoms): 224 to 1,267 s each on 16 vCPUs (AMD EPYC, Intel Xeon).", "r²SCAN+rVV10 single point of a slab in our DFT code, 3 runs (208 atoms): 642 to 1,094 s each on 60 vCPUs (AMD EPYC, Intel Xeon).", "r²SCAN+rVV10 single point of a slab in our DFT code, 2 runs (144 atoms): 478 to 731 s each on 16 vCPUs (AMD EPYC, Intel Xeon).", "r²SCAN+rVV10 relaxation of a slab in our DFT code (64 atoms): 484 s on 16 vCPUs (AMD EPYC).", "r²SCAN+rVV10 single point of a slab in our DFT code, 2 runs (64 atoms): 437 to 591 s each on 16 vCPUs (AMD EPYC).", "r²SCAN+rVV10 relaxation of a slab in our DFT code (64 atoms): 413 s on 16 vCPUs (Intel Xeon)."]}